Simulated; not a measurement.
{"formula": "Ca2ScTaO6", "space_group": "P2_1/m", "property": "surface energy and band edges", "of": {"face": "(0 0 1)", "terminations": ["half a plane of O, with 2 O at 0.55 Å and Ca at 1.29 Å beneath it as cut", "half a plane of O, with CaO at 0.97 Å beneath it as cut"]}, "method": {"name": "r²SCAN on a slab", "program": "dft"}, "notes": ["The cut leaves half of one plane on each side, and a face that ends in a whole plane can have very different values.", "The cut breaks 16.3 Ca–O (2.36 to 2.75 Å), 7.0 Sc–O (2.13 to 2.14 Å) and 2.3 Ta–O (1.97 Å) bonds per nm², for the two new faces together.", "The slab's two sides differ, so its energy and stress are their means, and any pair of numbers is in the order of the terminations.", "The slab is bare and stoichiometric. A learned potential (PET-OMat) chose its cut.", "The values leave out spin–orbit coupling.", "The remaining notes are on the crystal's structure and ground state.", "In a wide-gap oxide of Ti, V, Nb, Ta, Mo or W, the gap in r²SCAN is typically 0 to 15% below the measured edge of absorption, by our tests."], "caution": "Some of these results are doubtful; see the notes after them.", "values": {"mean_surface_energy_J_per_m2": null, "ionisation_energy_eV": null, "electron_affinity_eV": null}, "structure": {"cell": {"a": 5.5, "b": 7.823, "c": 5.678, "beta": 90.21}, "sites": [["Ca", "2e", 0.0137, 0.25, 0.4396], ["Ca", "2e", 0.4945, 0.25, 0.9561], ["Sc", "2a", 0, 0, 0], ["Ta", "2d", 0.5, 0, 0.5], ["O", "2e", 0.5955, 0.25, 0.5306], ["O", "2e", 0.9008, 0.25, 0.0382], ["O", "4f", 0.2103, 0.0503, 0.6904], ["O", "4f", 0.3115, 0.0505, 0.2121]], "relaxed_in": "r²SCAN", "starting_structure": "a calculated one from the Open Quantum Materials Database", "slab": {"atoms": 120, "thickness_A": 17.0, "surface_cell": {"a": 9.56, "b": 9.56, "gamma": 70.2}}}, "ground_state": {"method": "r²SCAN", "program": "dft", "energy_above_hull_meV_per_atom": 23, "magnetic_order": "none"}, "notes_on_the_results": {"notes": ["As cut, the slab has an electric field inside, from a polar cut or from charge that passes between its sides, and it wasn't relaxed. Another termination of this face needn't have one. Such a field tilts a slab's levels, and makes its energy depend on its thickness. So its figures are unreliable, and none is given as a value.", "The remaining notes are on the crystal's structure and ground state.", "The crystal lies 23 meV per atom above another structure of this formula, one from the Materials Project in space group P2_1/c."], "on_the_method": {"known_error": "None applies, since it gives no value."}}, "run_times": {"this_property": ["The learned potential PET-OMat, first guess at the structure, which DFT may not use (20 atoms): 10 s on 4 vCPUs (AMD EPYC).", "The learned potential PET-OMat, screening and relaxations of candidate slabs, 4 runs (at most 128 atoms): from 2.5 min (1 face) to 14 min (13 faces) on 16 vCPUs, summing to 22 min.", "r²SCAN relaxation in a fixed cell, 4 runs (9 k-points, cell with vacuum): from 32 s (40 atoms, 6 steps) to 2.1 min (100 atoms, 7 steps) on 16 vCPUs (Intel Xeon), summing to 4.8 min.", "r²SCAN single point, 18 runs: from 9 s (40 atoms, 9 k-points, cell with vacuum) to 9.0 min (120 atoms, 36 k-points, cell with vacuum) on 16 vCPUs, summing to 27 min.", "r²SCAN single point, 5 runs: from 15 s (20 atoms, 60 k-points) to 55 s (60 atoms, 4 k-points, cell with vacuum) on 4 vCPUs (Intel Xeon), summing to 2.2 min.", "r²SCAN single point with band energies, 2 runs (cell with vacuum): 67 s (60 atoms, 16 k-points, bands at 38 k-points) and 2.0 min (100 atoms, 9 k-points, bands at 16 k-points) on 16 vCPUs (Intel Xeon).", "r²SCAN single point with band energies, 2 runs (20 atoms, bands at 1 k-point): 12 s (24 k-points) and 14 s (36 k-points) on 4 vCPUs (Intel Xeon).", "HSE06 single point with band energies (20 atoms, 24 k-points, bands at 4 k-points): 56 s on 16 vCPUs (Intel Xeon).", "HSE06 single point, 2 runs (cell with vacuum): 63 s (40 atoms, 9 k-points) and 2.9 min (60 atoms, 4 k-points) on 16 vCPUs (Intel Xeon).", "Together these used 17 vCPU-hours.", "These runs were for 6 cuts of its faces together."]}}